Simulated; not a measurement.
{"formula": "Sr2NbWN5", "space_group": "Cmc2_1", "property": "refractive index and optical absorption", "method": {"name": "r²SCAN by independent particles, moved to HSE06's gap, without excitons, local fields, phonons or spin–orbit coupling", "program": "dft", "known_error": "In our tests on 54 crystals with direct gaps over 1.2 eV, it missed the refractive index measured below the gap by 3% on average, while Abbe numbers were about a quarter too high, and absorption near the edge was often only half the measured."}, "notes": ["If p, d or f levels of W form a band edge, spin–orbit coupling mixes them, which can brighten a weak or forbidden transition, though not one that parity forbids, and can shrink the spread between polarisations.", "The onsets share the error of HSE06's gap. In our tests on 150 semiconductors to which it gave 1 to 4 eV, HSE06 missed the measured gap by 0.3 eV on average, and was up to about 1 eV too narrow in ionic ones.", "Coordinates of k are in the reciprocal axes of the conventional cell.", "The remaining notes are on the crystal's structure and ground state.", "The gap in r²SCAN is typically 20 to 30% too narrow, by our tests."], "structure": {"cell": {"a": 3.335, "b": 14.776, "c": 11.016}, "sites": [["Sr", "4a", 0, 0.1086, 0], ["Sr", "4a", 0, 0.1392, 0.3519], ["Nb", "4a", 0, 0.219, 0.6348], ["W", "4a", 0, 0.4452, 0.234], ["N", "4a", 0, 0.0349, 0.6513], ["N", "4a", 0, 0.2889, 0.0277], ["N", "4a", 0, 0.3236, 0.2775], ["N", "4a", 0, 0.3397, 0.6684], ["N", "4a", 0, 0.4977, 0.8769]], "relaxed_in": "r²SCAN", "starting_structure": "a calculated one from the Alexandria database"}, "values": {"refractive_index_at_long_wavelengths": 2.53, "electronic_permittivity": 6.4, "refractive_index_at_589_nm": 2.68, "refractive_index_at_589_nm_by_polarisation": {"along a": 2.85, "along b": 2.72, "along c": 2.46}, "birefringence_at_long_wavelengths": 0.294, "birefringence_at_589_nm": 0.386, "abbe_number": 12, "onset_of_direct_absorption_at_1_per_μm_eV": 3.18, "onset_above_band_gap_eV": 0.17, "onset_of_direct_absorption_at_10_per_μm_eV": 3.4, "direct_absorption_at_589_nm_per_μm": 0, "efficiency_of_an_ideal_solar_cell_0.5_μm_thick_by_direct_absorption_percent": 2.8}, "ground_state": {"method": "r²SCAN", "program": "dft", "energy_above_hull_meV_per_atom": 21, "magnetic_order": "none"}, "notes_on_the_results": {"notes": ["Every transition is moved up by 0.70 eV, which makes the least direct gap 3.15 eV, as in HSE06. The band gap in HSE06 is 3.01 eV, and without phonons nothing is absorbed between the two.", "The transition across r²SCAN's least direct gap, at a point near k = (0.23, 1, 0), is weak: its Kane energy 2|p|²/m is 0.12 eV, as a mean over polarisations (0.28 along a, 0.00 along b and 0.09 along c). The first transition at that point whose mean Kane energy is 1 eV or more lies 1.66 eV higher.", "Some polarisation reaches 1 per μm at 3.15 eV, and at 3.29 eV all of them do, a spread of 0.13 eV. By axis, it is first reached at 3.15 eV along a, 3.29 eV along b and 3.19 eV along c.", "Up to 10 eV, the mean ε₂, smoothed by 0.1 eV, has peaks of 8.6 at 4.5 eV, 7.5 at 5.7 eV and 7.3 at 7.2 eV.", "Sunlight (AM1.5G) offers 1.8 mA/cm² above the band gap of 3.01 eV, of which a film 500 nm thick on a mirror, with no reflection at its front, absorbs 1.1 by direct transitions. With only the radiative loss of a perfect absorber with that gap, a film's efficiency would be 2.8%."]}, "run_times": {"this_property": ["HSE06 single point with band energies (18 atoms, 40 k-points, bands at 6 k-points): 54 s on 16 vCPUs (AMD EPYC).", "r²SCAN single point with independent-particle optics, 2 runs (18 atoms, 80 k-points): 53 s (1 k-point for the optics, 67 empty bands) and 14 min (97 empty bands, k·p interpolation between the k-points) on 4 vCPUs (AMD EPYC).", "Together these used 76 vCPU-minutes."]}}